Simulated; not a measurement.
{"formula": "Na4CuTeO6", "space_group": "C2/c", "property": "effective masses", "method": {"name": "r²SCAN without spin–orbit coupling or phonons, as the bare bands' conductivity masses, averaged over each edge's carriers at 300 K", "program": "The DFT code and BoltzTraP2 26.3.1"}, "notes": ["A carrier's mass is the harmonic mean over directions.", "The distance to the next band is the least at one k-point, among the states within 0.1 eV of the edge.", "A density-of-states mass is that of one band with both spins which would hold as many carriers.", "The moments are held in their order, which a real crystal may have lost at 300 K. Another order, even of nearly the same energy, can halve or double a heavy mass.", "Values are capped at 50 mₑ. A heavier mass is only rough, and the interpolation's noise can make it far too light.", "Coordinates of k are in the reciprocal axes of the conventional cell.", "The remaining notes are on the crystal's structure and ground state.", "r²SCAN can choose the wrong magnetic order, or give one to a crystal that really has none."], "caution": "Some of these results are doubtful; see the notes after them.", "structure": {"cell": {"a": 5.649, "b": 9.914, "c": 10.456, "beta": 104.81}, "sites": [["Na", "4e", 0, 0.2233, 0.25], ["Na", "4e", 0, 0.5633, 0.25], ["Na", "8f", 0.2432, 0.413, 0.5009], ["Cu", "4c", 0.25, 0.25, 0], ["Te", "4e", 0, 0.8944, 0.25], ["O", "8f", 0.0736, 0.2467, 0.6296], ["O", "8f", 0.1077, 0.029, 0.1501], ["O", "8f", 0.1713, 0.3794, 0.1261]], "relaxed_in": "r²SCAN", "starting_structure": "a calculated one from the Open Quantum Materials Database"}, "values": {"electron_mass_mₑ": 8.0, "electron_masses_by_direction_mₑ": {"at 9° from the normal to the ab plane": 3.9, "at 9° from a": 9.2, "along b": "over 50"}, "electron_density_of_states_mass_mₑ": 6.9, "effective_density_of_conduction_states_at_300_K_per_cm3": 4.5e+20, "conduction_bottom_at": "near k = (0.44, 0, −0.51)", "distance_to_the_next_conduction_band_of_its_spin_eV": 0.02, "distance_to_the_conduction_bottom_of_the_other_spin_eV": 0.72, "hole_mass_mₑ": 8.9, "hole_masses_by_direction_mₑ": {"at 12° from the normal to the ab plane": 3.2, "at 12° from a": 42, "along b": "over 50"}, "hole_density_of_states_mass_mₑ": 10, "effective_density_of_valence_states_at_300_K_per_cm3": 7.9e+20, "valence_top_at": "zone-boundary point k = (0.5, 0.5, −0.5)", "distance_to_the_next_valence_band_of_its_spin_eV": 0.0, "distance_to_the_valence_top_of_the_other_spin_eV": 0.54}, "ground_state": {"method": "r²SCAN", "program": "dft", "energy_above_hull_meV_per_atom": 0, "magnetic_order": "ferromagnetic", "kind_of_order_is_decided_in_this_method": false}, "notes_on_the_results": {"notes": ["Electrons, whose edge lies at a point near k = (0.44, 0, −0.51): 3.92 mₑ at 9° from the normal to the ab plane, 9.15 at 9° from a and 110 along b, with a harmonic mean of 8.02. Their density-of-states mass, that of one band with both spins which would hold as many carriers as all their valleys do, is 6.89 mₑ. At the edge's own wavevector, the next band of its spin lies 0.24 eV higher. Among the states within 0.1 eV of the edge, that vertical distance falls to about 0.02 eV. The other spin's edge lies about 0.72 eV higher.", "Holes, whose edge lies at the zone-boundary point k = (0.5, 0.5, −0.5): 3.24 mₑ at 12° from the normal to the ab plane, 41.5 at 12° from a and 250 along b, with a harmonic mean of 8.91. Their density-of-states mass, that of one band with both spins which would hold as many carriers as all their valleys do, is 10.0 mₑ. At the edge's own wavevector, the next band of its spin lies 0.16 eV lower. Among the states within 0.1 eV of the edge, that vertical distance falls to zero. The other spin's edge lies about 0.54 eV lower.", "HSE06 puts the conduction bottom at Γ, so the electrons' masses may differ from these.", "The gap of these bands, 1.58 eV, is well under HSE06's, 3.72, but HSE06 can overstate the gaps of such compounds, so either may be the nearer.", "The remaining notes are on the crystal's structure and ground state.", "The magnetic order is undecided, since the lowest states are too close to rank with confidence.", "The gap depends on the order: in r²SCAN and on the same k-points, another state, with opposed spins and no net moment, has a gap that is 0.13 eV wider.", "Without a U, the gap in r²SCAN of a compound with moments on an open d shell can be several times too narrow."], "on_the_method": {"known_error": "We have no test on magnets or on bands as narrow as its electrons' and holes', whose masses depend strongly on the functional, and whose real carriers often hop as small polarons."}}, "run_times": {"this_property": ["r²SCAN single point with band energies, 6 runs (24 atoms, 144 k-points, spin-polarised): from 8 s (bands at 1 k-point) to 92 s (bands at 320 k-points) on 16 vCPUs, summing to 4.8 min.", "BoltzTraP2, band interpolation and Boltzmann transport (24 atoms, 4 bands, 450 irreducible k-points): 6 s on 4 vCPUs (AMD EPYC).", "Together these used 77 vCPU-minutes."]}}